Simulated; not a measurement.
{"formula": "FeCoIr6", "space_group": "P4/mmm", "property": "electric field gradients and quadrupole couplings", "method": {"name": "r²SCAN", "program": "dft", "known_error": "These runs use the DFT code's usual PAW data, as the ground state did."}, "notes": ["The gradients are for atoms at rest. Vzz is the tensor's principal value of largest size. A coupling is the size of eQVzz/h, for the isotope's tabulated quadrupole moment Q (Stone, IAEA, INDC(NDS)-0833, 2021). A site's number counts its element's sites in the structure's order.", "Spin–orbit coupling is left out, which can move the gradients at and beside Ir. In our tests it moved some heavy elements' by next to nothing, and Bi's in Bi₂Se₃ by over half.", "The gradients are those of the magnetic state, whose order, uneven filling of the orbitals or slight distortion can give a site a gradient or an asymmetry that the structure's symmetry forbids. Where it makes a site's atoms differ, the largest is given. An NQR line leaves out the hyperfine field of that order, which would split it.", "The remaining notes are on the crystal's structure and ground state.", "r²SCAN puts the magnetic metals Cr, Fe and Co too low in energy beside many of their compounds, so one that has been made can seem unstable, most of all where that element is among its competing phases.", "r²SCAN can give a metal moments that are too large, or that the real one lacks, and can choose the wrong order."], "caution": "Some of these results are doubtful; see the notes after them.", "values": {"sites": {"Fe": {"Vzz_1e21_V_per_m2": -0.7, "asymmetry": 0.0}, "Co": {"Vzz_1e21_V_per_m2": -2.05, "asymmetry": 0.0, "isotope": "59Co", "quadrupole_coupling_size_MHz": 20.8, "highest_NQR_line_MHz": 4.45}, "Ir1": {"Vzz_1e21_V_per_m2": -4.41, "asymmetry": 0.0, "Vzz_axis": "along c", "isotope": "191Ir", "quadrupole_coupling_size_MHz": 87.1, "highest_NQR_line_MHz": 43.5}, "Ir2": {"Vzz_1e21_V_per_m2": -5.8, "asymmetry": 0.0, "Vzz_axis": "along c", "isotope": "191Ir", "quadrupole_coupling_size_MHz": 114, "highest_NQR_line_MHz": 57.2}, "Ir3": {"Vzz_1e21_V_per_m2": -7.42, "asymmetry": 0.02, "Vzz_axis": "at right angles to c", "isotope": "191Ir", "quadrupole_coupling_size_MHz": 146, "highest_NQR_line_MHz": 73.2}}}, "structure": {"cell": {"a": 3.805, "c": 7.556}, "sites": [["Fe", "1a", 0, 0, 0], ["Co", "1b", 0, 0, 0.5], ["Ir", "1c", 0.5, 0.5, 0], ["Ir", "1d", 0.5, 0.5, 0.5], ["Ir", "4i", 0, 0.5, 0.2512]], "relaxed_in": "r²SCAN", "starting_structure": "a calculated one from the Alexandria database"}, "ground_state": {"method": "r²SCAN", "program": "dft", "energy_above_hull_meV_per_atom": 43, "magnetic_order": "antiferromagnetic"}, "notes_on_the_results": {"notes": ["By Löwdin's projections in the DFT code, Ir1's d orbitals hold 7.95 electrons, and dxy + dx²−y² − (dxz + dyz)/2 − dz² is +0.13, with z along the axis of Vzz; Ir2's d orbitals hold 7.92 electrons, and dxy + dx²−y² − (dxz + dyz)/2 − dz² is +0.10, with z along the axis of Vzz; Ir3's d orbitals hold 7.95 electrons, and dxy + dx²−y² − (dxz + dyz)/2 − dz² is +0.09, with z along the axis of Vzz. These counts move charge from anions to cations, so they compare only between sites with like neighbours, and to about 0.03 electron. A positive imbalance makes Vzz more positive, but uneven p orbitals, which aren't counted, often outweigh it.", "The gradient at Ir1, Ir2 and Ir3 is less sure than the known error says.", "At Fe and Co, a coarser mesh of k-points may change the gradient by up to a quarter, or by 0.04 × 10²¹ V/m² where it is small."]}, "run_times": {"this_property": ["r²SCAN single point with electric field gradients (16 atoms, 864 k-points, spin-polarised): 3.2 min on 16 vCPUs (Intel Xeon).", "r²SCAN single point with electric field gradients on a coarser k-mesh as a check (16 atoms, 392 k-points, spin-polarised): 3.6 min on 4 vCPUs (Intel Xeon).", "r²SCAN single point (16 atoms, 392 k-points, spin-polarised): 27 s on 16 vCPUs (AMD EPYC).", "Together these used 73 vCPU-minutes."]}}